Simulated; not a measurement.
{"property": "adsorption energy beyond DFT", "adsorbate": "WF6", "adsorbate_name": "tungsten hexafluoride", "adsorbate_formula": "F6W", "surface": "a free monolayer of MoS₂", "series": ["Adsorption of compounds of W on a free monolayer of MoS₂, changing the ligands", "Adsorption of the compounds MF6 on a free monolayer of MoS₂, changing the central atom M", "Adsorption of WF6 on layered materials, changing the material"], "definition": "The energy of the slab with one adsorbate, less those of the relaxed clean slab and the free adsorbate, so that a negative one means binding. It has no zero-point, thermal or spin–orbit term.", "slab": "The sheet has the bulk crystal's lattice, and one atom is held so that it can't drift. Its cell has 32 S and 16 Mo, and one adsorbate on one side, which is 0.72 per nm².", "structures": "A value beyond DFT is from single points on r²SCAN+rVV10's lattice and structures, and not at its own minimum. The structure with the adsorbate is the lowest found in which it stays whole, from poses that learned potentials proposed. No atom of it is within bonding distance of the surface, and it has no ordinary hydrogen bond.", "methods": {"RPA": "Exact exchange and the RPA's correlation on PBEsol's orbitals, with PAW, cutoffs of 570 eV for the orbitals and 200 eV for the response, and the DFT code's own corrections for that cutoff and for the mesh. It takes the whole slab, without spin, in a cell 20 Å high, with the k-point (0.5, 0.5), and the free adsorbate in a box. rSE adds renormalised single excitations.", "the functionals": "Plane-wave PAW DFT, with a dipole correction and Gaussian smearing of 0.01 eV, extrapolated to none. r²SCAN+rVV10 relaxed the slabs at a cutoff of 570 eV with a shifted 2×2 mesh. rev-vdW-DF2, RPBE-D3, HSE06-D3 and ωB97M-V are self-consistent single points on those structures, at 510 eV (570 for ωB97M-V). D3 is the dftd3 library's, with zero damping for RPBE and Becke–Johnson damping for HSE06. The free adsorbate is in a box, at Γ. The DFT code's cutoffs are the middle of a smooth edge, and its single points have its search for lower electronic states. The slab's runs have no spin, and that with the adsorbate was tested for a magnetic state."}, "known_errors": {"beyond DFT": "This sort of face and adsorbate is unchecked against measurements. rSE can overshoot in bonds to a metal with an empty d shell, as it did by 0.23 eV (29%) against 13 measurements on TiO₂. In 76 adsorptions on covalent faces, mostly weak ones (with a median of 0.4 eV), correcting a cluster to CCSD(T) moved RPA+rSE by 0.03 eV (6%) on average, and the RPA alone lay 0.09 eV (17%) from the result. In tests of convergence alone, a finer mesh or a higher response cutoff moved the RPA by 0.01 eV (1%) on average.", "the functionals": "Against 9 measured energies of hydrocarbons, N₂ and CO on graphite or graphene, r²SCAN+rVV10 passed our check. It missed them by 0.01 eV on average (3% of their mean), and changes between like cases by 0.02 eV (7%). The other methods' errors in the energies were 6% in rev-vdW-DF2 and 6% in RPBE-D3. None of those adsorbates had F or W, so this case counts as unchecked. In 76 adsorptions of molecules on silicon and, less often, its oxide and nitride, mostly weak ones, the mean differences from our values corrected to CCSD(T) were 8% (0.05 eV) for r²SCAN+rVV10, 10% for rev-vdW-DF2, 12% for ωB97M-V, 15% for RPBE-D3 and 17% for HSE06-D3. In 70 random cases, two searches that were at least as thorough as this one differed by over 0.05 eV in five (by up to 1.2 eV, or about 50%), and in a sixth only one of them found a minimum with the molecule whole. So a lower structure is missed in a few per cent or more. In 25 cases, 1.3 to 2 times the area moved the energy by 0.02 eV on average (1%), and 0.19 at most. In 27 cases on nine crystalline faces, a slab half as thick again moved it by 0.01 eV on average (1%) and 0.08 at most, but on rutile TiO₂(110) the thickness moved it by up to 0.3 eV (12%)."}, "adsorption_energy_eV": {"RPA+rSE": -0.28, "RPA": -0.22, "r²SCAN+rVV10": -0.29, "rev-vdW-DF2": -0.23, "RPBE-D3": -0.31, "HSE06-D3": -0.44, "ωB97M-V": -0.31}, "agreement": "All the methods agree on the sign.", "parts_of_RPA+rSE_eV": {"without_correlation": 0.3, "RPA_correlation": -0.52, "single_excitations": -0.06}, "structure": {"about": "In Å, from the slab's nearest atom, with z along the outward normal.", "cell_ang": [[12.693, 0.0, 0.0], [-6.346, 10.992, 0.0], [0.0, 0.0, 24.0]], "adsorbate": ["W 1.56 -0.88 3.91", "F 0.25 -0.13 4.95", "F 2.87 -1.64 2.86", "F 2.85 -0.13 4.97", "F 1.56 0.61 2.84", "F 1.55 -2.38 4.98", "F 0.26 -1.65 2.84"], "nearest_atoms_of_the_slab": ["S 0.00 0.00 0.00", "S 3.17 0.00 0.00", "S 1.59 -2.75 0.00", "S 1.59 2.75 0.01", "S -1.58 -2.75 0.01", "S 4.76 -2.75 0.01", "Mo 1.59 0.91 -1.55", "Mo 0.00 -1.83 -1.55", "Mo 3.17 -1.83 -1.55", "S -1.58 2.75 0.01"]}, "run_times": ["the RPA on PBEsol's orbitals, in the DFT code (55 atoms): 54 s on one H200.", "the RPA on PBEsol's orbitals, in the DFT code (48 atoms): 52 s on one H100.", "the RPA on PBEsol's orbitals, for the free adsorbate, in the DFT code (7 atoms): 30 s on one H200."]}